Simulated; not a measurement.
{"formula": "GaMo4Se8", "space_group": "F-43m", "property": "surface energy and band edges", "of": {"face": "(3 1 1)", "terminations": ["Mo (out of GaMo), with 2 Se at 0.25 Å and Mo at 1.18 Å beneath it as cut", "Se, with Se at 0.10 Å, Ga (out of GaMo) at 0.53 Å and 2 Mo at 1.16 Å beneath it as cut"]}, "method": {"name": "r²SCAN on a slab", "program": "dft", "known_error": "Magnets with a gap are untested, and on ten faces of other crystals ionisation energies were on average 0.8 eV too low in r²SCAN and 0.4 eV off in HSE06, and up to 1.7 and 1.1 too low."}, "notes": ["Those differ slightly, which adds to the error of any difference between the runs, and can by itself fail a check.", "The slab was started in the crystal's magnetic order, and no other was tried at the face.", "The band edges given are the crystal's own.", "The surface stress is rough: in our test on one face of a metal, it went from 0.8 to 1.9 N/m with the mesh and the thickness.", "The cut isn't flat, but goes round some atoms.", "The cut breaks 8.0 Mo–Se (2.75 to 2.79 Å) and 1.1 Ga–Se (2.42 Å) bonds per nm², for the two new faces together.", "The slab's two sides differ, so its energy and stress are their means, and any pair of numbers is in the order of the terminations.", "The slab's atoms weren't shaken in DFT, so any distortion that orders the orbitals at the face may have been missed. In our tests with a U on six faces whose ions have a choice of orbitals, shaking lowered two surface energies, by 12 and 23%.", "The slab is bare and stoichiometric. A learned potential (PET-OMat) chose its cut and starting positions, from which r²SCAN relaxed it, with its middle held. A reconstruction may have been missed.", "The remaining notes are on the crystal's structure and ground state.", "r²SCAN can choose the wrong magnetic order, or give one to a crystal that really has none."], "caution": "Some of these results are doubtful; see the notes after them.", "structure": {"cell": {"a": 10.252}, "sites": [["Ga", "4a", 0, 0, 0], ["Mo", "16e", 0.4007, 0.4007, 0.4007], ["Se", "16e", 0.1361, 0.1361, 0.1361], ["Se", "16e", 0.6352, 0.6352, 0.6352]], "relaxed_in": "r²SCAN", "starting_structure": "a measured one from the Crystallography Open Database", "slab": {"atoms": 78, "thickness_A": 18.5, "surface_cell": {"a": 7.25, "b": 12.6, "gamma": 106.5}}}, "values": {"mean_surface_energy_J_per_m2": 0.57, "ionisation_energy_eV": [4.19, 5.26], "electron_affinity_eV": [3.9, 4.97], "work_function_eV": [4.06, 5.13], "mean_tensile_surface_stress_averaged_over_directions_N_per_m": 0.6, "outer_atoms_move_out_from_slab_middle_A": [{"Mo": -0.29}, {"Se": 0.05}]}, "ground_state": {"method": "r²SCAN", "program": "dft", "energy_above_hull_meV_per_atom": 15, "magnetic_order": "ferromagnetic", "kind_of_order_is_decided_in_this_method": false}, "notes_on_the_results": {"notes": ["The slab has next to no gap. That may be because its faces have states of their own or charge passes between them, but also because its d or f electrons have filled other orbitals than in the crystal, so all its values are doubtful.", "A calculation of the band edges in HSE06 failed.", "The remaining notes are on the crystal's structure and ground state.", "The magnetic order is undecided, since the lowest states are too close to rank with confidence.", "A distortion to a lower symmetry strains the crystal by up to 0.9% and shifts atoms by up to 0.05 Å, which is averaged out in the structure that is given.", "In r²SCAN, a gap as narrow as this crystal's is often half the real one, or less."]}, "run_times": {"this_property": ["The learned potential PET-OMat, first guess at the structure, which DFT may not use (13 atoms): 13 s on 4 vCPUs (Intel Xeon).", "The learned potential PET-OMat, screening and relaxations of candidate slabs, 3 runs (at most 96 atoms): from 60 s (1 face) to 3.2 min (8 faces) on 16 vCPUs, summing to 6.0 min.", "r²SCAN relaxation in a fixed cell, 2 runs (26 atoms, 16 k-points, spin-polarised, cell with vacuum): 3.4 min (8 steps) and 3.8 min (7 steps) on 4 vCPUs (AMD EPYC 9R45).", "r²SCAN relaxation in a fixed cell, 5 runs (spin-polarised, cell with vacuum): from 81 s (26 atoms, 25 k-points, 4 steps) to 12 min (78 atoms, 8 k-points, 9 steps) on 16 vCPUs (AMD EPYC), summing to 24 min.", "r²SCAN single point, 4 runs (spin-polarised): from 67 s (13 atoms, 112 k-points) to 3.0 min (13 atoms, 132 k-points) on 4 vCPUs, summing to 6.7 min.", "r²SCAN single point, 11 runs (spin-polarised): from 26 s (26 atoms, 9 k-points, cell with vacuum) to 7.1 min (78 atoms, 12 k-points, cell with vacuum) on 16 vCPUs (AMD EPYC), summing to 30 min.", "r²SCAN single point (26 atoms, 64 k-points, spin-polarised, cell with vacuum): 6 s on one H100 GPU.", "r²SCAN single point, 2 runs (78 atoms, 40 k-points, spin-polarised, cell with vacuum): 6.7 to 10 min each on 32 vCPUs (AMD EPYC).", "r²SCAN single point with band energies, 2 runs (39 atoms, bands at 13 k-points, spin-polarised, cell with vacuum): 1.9 min (16 k-points) and 4.0 min (64 k-points) on 16 vCPUs (AMD EPYC).", "r²SCAN single point with band energies, 2 runs (13 atoms, bands at 1 k-point, spin-polarised): 20 s (3×3×3 k-mesh) and 32 s (4×4×4 k-mesh) on 4 vCPUs (AMD EPYC).", "r²SCAN single point with band energies (78 atoms, 40 k-points, bands at 17 k-points, spin-polarised, cell with vacuum): 9.1 min on 32 vCPUs (AMD EPYC).", "HSE06 single point with band energies, 2 runs (13 atoms, 3×3×3 k-mesh, spin-polarised): 91 s (bands at 4 k-points) and 3.0 min (bands at 5 k-points) on 16 vCPUs.", "PBEsol+U single point, 2 runs (13 atoms, 2×2×2 k-mesh, spin-polarised): 4 to 8 s each on 4 vCPUs.", "PBEsol+U search for the lowest filling of the orbitals (13 atoms, 2×2×2 k-mesh, spin-polarised, light settings): 89 s on 4 vCPUs (AMD EPYC 9R45).", "HSE06 single point with band energies (13 atoms, 3×3×3 k-mesh, bands at 4 k-points, spin-polarised): 3.3 min on 16 vCPUs (AMD EPYC).", "HSE06 single point, 2 runs (26 atoms, 9 k-points, spin-polarised, cell with vacuum): 33 to 95 min each on 16 vCPUs (AMD EPYC).", "r²SCAN relaxation in a fixed cell (78 atoms, 15 k-points, spin-polarised, cell with vacuum, 4 steps): 3.1 h on 16 vCPUs (AMD EPYC).", "HSE06 single point, unfinished (52 atoms, 6 k-points, spin-polarised, cell with vacuum): 5.0 h on 32 vCPUs (AMD EPYC).", "Together these used 278 vCPU-hours and 6 s of an H100.", "These runs were for 3 cuts of its faces together."]}}